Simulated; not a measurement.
{"formula": "TaN", "space_group": "Fm-3m", "property": "barrier to an atom's migration", "of": {"atom": "N", "mechanism": "vacancy", "path": "the easiest"}, "method": {"name": "a search for hops in the learned potential PET-MAD, which gave no path to be calculated in r²SCAN", "program": "UPET 0.3.1 and ASE 3.30", "known_error": "Nonmetals' vacancies in metals weren't tested against measurements, but plain r²SCAN missed 15 measured barriers of other vacancies by 0.12 eV on average."}, "notes": ["Within one search, any second potential only recalculates the energies, with no atom moved, and its figures aren't given here.", "The values leave out spin–orbit coupling."], "structure": {"cell": {"a": 4.396}, "sites": [["Ta", "4a", 0, 0, 0], ["N", "4b", 0.5, 0.5, 0.5]], "relaxed_in": "r²SCAN", "starting_structure": "a calculated one from the Materials Project"}, "values": {"barrier_eV": null}, "ground_state": {"method": "r²SCAN", "program": "dft", "energy_above_hull_meV_per_atom": 397, "magnetic_order": "none"}, "notes_on_the_results": {"notes": ["No barrier is given, since the perfect crystal is unstable in the learned potential PET-MAD: relaxed from small random shifts, its atoms end up to 0.2 Å from their sites, and its energy falls by 70 meV per atom, which is too far for the search to follow hops between those sites. That rests on structures that the potential relaxed and DFT didn't.", "The remaining notes are on the crystal's structure and ground state.", "The crystal lies 397 meV per atom above another structure of this formula, a measured one (COD 2106407) in space group P-62m."]}, "run_times": {"this_property": ["The learned potential PET-MAD, relaxations and nudged elastic bands for a vacancy's hops, unfinished (53 atoms): 28 s on 16 vCPUs (Intel Xeon)."]}}